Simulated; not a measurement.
{"material": "amorphous SiO₂/largely crystalline HfO₂ with an oxide layer of 75% Ga and 25% La", "family": "dipole layers between amorphous silica and largely crystalline hafnia", "design": {"dopant": "Ga", "codopant": "La", "share": 25}, "added_cations_1e14_per_cm2": {"Ga": 5.44, "La": 1.81}, "method": "Learned potentials made this structure. NEP89 quenched the two films, and PET-MAD relaxed them, and then, with every mass set to 25 u, melted the middle of the stack at 5000 K, held it at 3200 K for 4.5 ps, cooled it to 1400 K in 9 ps and then to 100 K, and relaxed it. r²SCAN at 500 eV (PAW, Γ point, dipole correction) then relaxed it for up to 12 steps, towards 0.12 eV/Å. Atoms tagged 0 stayed where the potentials put them, and those tagged 2 moved as one body. The undoped stacks' and crystalline oxides' values were calculated beforehand in the DFT code, with the same PAW files. A threshold shift is the vacuum step of a blank, which is the same stack with a layer of HfO₂, less this stack's.", "check_against_measurements": "This method missed its check: for six elements, differences between mean shifts were 0.32 V off, where 0.25 was allowed and predicting no change gives 0.44. That supports a large change's direction, and not its size. The other quantities are unchecked. No measured shift was compared for Ga.", "limits": "There is no silicon channel, gate metal or fixed charge, and the layer was put at the interface by hand. The potentials have no explicit long-range electrostatics. PET-MAD's energies favour large dipoles more than r²SCAN's do, so it probably exaggerates differences between layers. The slab's free faces can set its gap. The melt's height is fixed by an assumed volume for each oxide, which the added thickness mostly repeats.", "note": "This is one small glass. Its step scatters from glass to glass by 0.6 to 1.2 V, depending on the layer, so only the mean of many is a prediction. A state's shares are as the DFT code divides it among the atoms, and another division would give other shares.", "zero_of_the_shifts": "The blank only adds HfO₂ to HfO₂, which should shift nothing, yet its vacuum step lies 0.26 ± 0.05 V from that of the stack with no layer, for an unknown cause. So the zero of these shifts is unsure by about that much, and those from the blank were mostly more negative than the measured ones. This layer's mean shift is negative from the blank and positive from the stack with no layer, so the calculation doesn't show which way it moves a threshold.", "threshold_shift_of_all_cells_V": {"mean": -0.151, "standard_error": 0.07, "cells": 128, "mean_from_the_stack_with_no_layer": 0.114}, "r2SCAN": {"vacuum_step_hafnia_less_silica_eV": -0.908, "slab_gap_eV": 3.929, "highest_filled_state_shares": {"O": 0.95, "Si": 0.0, "Hf": 0.04, "Ga": 0.01, "La": 0.0}, "lowest_empty_state_shares": {"O": 0.56, "Si": 0.01, "Hf": 0.18, "Ga": 0.2, "La": 0.05}, "threshold_shift_V": -0.182, "largest_force_left_eV_per_angstrom": 0.103, "dopants": {"Ga": {"effective_coordination_number": 4.19, "oxygen_bond_angstrom": 1.881, "share_of_its_oxygens_on_Si": 0.14, "share_of_its_oxygens_on_Hf": 0.77}, "La": {"effective_coordination_number": 4.0, "oxygen_bond_angstrom": 2.366, "share_of_its_oxygens_on_Si": 0.0, "share_of_its_oxygens_on_Hf": 0.88}}, "Si_O_Si_bridges": 46, "oxygens_on_one_Si": 4, "O_O_bonds": 0}, "structure_from_the_learned_potentials": {"cell_angstrom": [10.5, 10.5, 29.0], "elements": "O O O Si O O Si Si O O O O O O Si O O Si Si O O O Si O O Si Si Si Si O O O Si Si O O O O O O O O O Si O Si O O O O O O Si Si Si O Si O Si O Si O O Si O Si Si O O O O O O O Hf Hf O O O Hf O O O Hf O Hf Hf O O O O Hf O Hf O O Hf O Hf O Hf O O Hf O Hf O O O O O O Hf O O O O Hf Hf Hf O O O O O Hf O Hf O O O Hf Hf Hf O O Hf O Hf O O O O O O Ga O Ga O Ga O La O O O O O Ga O Ga Ga La O O", "tags": "01010100010011000111100111110000001010000111001100110011100000001111001121211112211112222111111121111222212212222111221122211112121121122122112111111111111111111111", "positions_angstrom": [[1.491, 1.993, 8.834], [2.534, 3.741, 10.55], [9.067, 2.102, 5.328], [4.819, 8.894, 11.786], [9.126, 8.83, 7.485], [0.338, 3.93, 12.124], [10.117, 4.784, 8.209], [3.852, 3.66, 6.497], [1.049, 8.034, 7.552], [5.054, 8.334, 10.276], [8.272, 7.332, 5.485], [5.706, 0.946, 8.055], [7.279, 2.142, 9.779], [0.295, 10.11, 9.15], [5.2, 6.271, 7.111], [8.322, 10.027, 5.29], [3.523, 3.583, 8.057], [0.676, 1.021, 9.845], [1.874, 4.448, 11.852], [8.386, 3.576, 11.616], [8.536, 8.737, 11.713], [2.605, 4.09, 5.584], [10.39, 8.672, 8.488], [1.562, 0.901, 11.242], [9.171, 6.111, 11.75], [8.4, 2.123, 10.935], [7.546, 9.957, 11.431], [9.596, 4.621, 11.342], [1.323, 4.971, 5.959], [8.034, 4.657, 5.682], [4.728, 7.453, 6.105], [4.507, 6.543, 8.559], [7.152, 0.854, 8.806], [3.943, 8.838, 6.401], [2.527, 7.917, 10.071], [4.949, 4.838, 6.407], [10.008, 4.667, 9.78], [9.481, 3.463, 7.505], [6.614, 1.457, 5.609], [8.233, 0.871, 7.587], [0.058, 4.29, 5.219], [7.381, 10.097, 9.81], [3.862, 1.814, 12.59], [3.905, 7.903, 9.222], [1.112, 4.947, 7.587], [1.286, 8.006, 5.94], [9.821, 1.77, 10.273], [3.76, 1.572, 9.967], [4.82, 10.1, 5.974], [6.773, 6.34, 7.372], [6.226, 7.55, 15.464], [10.445, 7.588, 9.718], [9.26, 3.594, 5.888], [5.319, 1.043, 6.464], [2.867, 2.773, 9.296], [4.538, 7.75, 12.856], [3.24, 0.966, 11.401], [9.29, 6.03, 7.57], [9.034, 8.709, 5.861], [0.013, 8.662, 5.211], [8.076, 6.075, 6.488], [2.578, 8.879, 5.551], [1.52, 6.485, 5.462], [8.101, 0.973, 5.964], [6.159, 9.738, 12.204], [1.196, 7.392, 10.781], [9.466, 7.592, 12.363], [0.523, 8.088, 12.11], [3.565, 8.89, 7.98], [4.25, 2.17, 6.068], [3.598, 9.928, 11.659], [8.168, 0.887, 12.007], [6.944, 5.487, 23.082], [2.757, 1.232, 19.68], [4.232, 5.724, 23.182], [4.114, 10.058, 19.118], [2.265, 1.512, 14.927], [0.657, 10.093, 19.842], [9.766, 7.792, 19.128], [4.348, 1.821, 23.222], [8.256, 0.372, 23.224], [3.237, 6.647, 15.23], [7.556, 4.115, 19.892], [8.132, 9.034, 19.297], [8.043, 5.985, 17.389], [7.013, 7.414, 22.396], [1.449, 3.68, 21.613], [5.31, 7.437, 23.615], [0.029, 3.604, 23.201], [8.526, 10.479, 15.165], [8.938, 0.125, 18.315], [8.591, 6.294, 15.454], [2.486, 9.484, 18.056], [2.559, 10.423, 16.164], [8.244, 1.516, 20.804], [5.321, 2.846, 19.179], [9.606, 9.194, 23.017], [1.636, 7.131, 17.467], [1.763, 5.53, 18.74], [6.773, 2.262, 16.911], [0.192, 1.182, 18.712], [8.072, 8.172, 23.789], [8.359, 6.297, 21.251], [9.222, 5.224, 22.776], [5.739, 2.07, 21.789], [3.465, 2.674, 18.535], [2.762, 2.23, 22.14], [4.942, 5.511, 21.367], [4.948, 8.55, 18.102], [2.377, 5.136, 22.619], [3.026, 0.113, 23.381], [8.531, 9.127, 21.307], [6.434, 3.992, 21.634], [1.628, 5.957, 11.34], [3.4, 9.617, 21.0], [10.421, 5.032, 18.38], [10.305, 6.884, 23.262], [4.221, 9.05, 22.851], [6.221, 7.169, 17.494], [10.352, 3.58, 16.744], [4.679, 3.771, 23.696], [5.54, 0.131, 23.342], [8.067, 3.411, 22.68], [9.863, 7.94, 16.313], [1.95, 7.148, 19.964], [8.751, 5.863, 19.309], [2.487, 4.023, 19.89], [9.433, 1.916, 22.558], [7.529, 8.866, 17.304], [0.254, 0.466, 23.169], [7.126, 7.265, 19.355], [7.264, 2.189, 18.96], [6.876, 0.231, 21.716], [1.115, 7.263, 15.602], [1.327, 2.548, 17.658], [2.925, 7.464, 23.077], [1.735, 0.334, 21.648], [4.578, 3.574, 15.185], [1.341, 6.941, 21.87], [5.846, 8.885, 21.448], [0.363, 1.982, 20.945], [0.134, 5.262, 21.095], [0.883, 8.91, 21.985], [6.402, 0.2, 19.497], [9.224, 2.644, 18.146], [3.908, 5.136, 15.993], [7.608, 4.649, 15.043], [6.348, 3.824, 16.032], [2.882, 4.535, 17.38], [9.334, 9.671, 16.6], [4.259, 9.613, 15.286], [10.424, 0.846, 14.105], [0.467, 0.206, 16.819], [10.442, 5.44, 15.62], [5.485, 5.285, 16.971], [4.086, 0.934, 17.42], [1.557, 9.09, 14.999], [1.092, 8.501, 18.905], [9.223, 7.44, 13.919], [4.564, 7.883, 14.651], [3.325, 2.744, 14.027], [6.3, 10.467, 16.084], [9.99, 2.629, 15.124], [2.633, 4.264, 13.245]]}, "structure_after_r2SCAN": {"cell_angstrom": [10.5, 10.5, 29.0], "elements": "O O O Si O O Si Si O O O O O O Si O O Si Si O O O Si O O Si Si Si Si O O O Si Si O O O O O O O O O Si O Si O O O O O O Si Si Si O Si O Si O Si O O Si O Si Si O O O O O O O Hf Hf O O O Hf O O O Hf O Hf Hf O O O O Hf O Hf O O Hf O Hf O Hf O O Hf O Hf O O O O O O Hf O O O O Hf Hf Hf O O O O O Hf O Hf O O O Hf Hf Hf O O Hf O Hf O O O O O O Ga O Ga O Ga O La O O O O O Ga O Ga Ga La O O", "tags": "01010100010011000111100111110000001010000111001100110011100000001111001121211112211112222111111121111222212212222111221122211112121121122122112111111111111111111111", "positions_angstrom": [[1.491, 1.993, 8.834], [2.454, 3.837, 10.497], [9.067, 2.102, 5.328], [4.767, 8.986, 11.793], [9.126, 8.83, 7.485], [0.284, 3.949, 12.108], [10.117, 4.784, 8.209], [3.852, 3.66, 6.497], [1.049, 8.034, 7.552], [5.009, 8.345, 10.312], [8.272, 7.332, 5.485], [5.706, 0.946, 8.055], [7.241, 2.157, 9.761], [0.285, 10.115, 9.151], [5.2, 6.271, 7.111], [8.322, 10.027, 5.29], [3.523, 3.583, 8.057], [0.642, 1.041, 9.835], [1.799, 4.518, 11.806], [8.342, 3.614, 11.591], [8.474, 8.757, 11.762], [2.605, 4.09, 5.584], [10.39, 8.672, 8.488], [1.49, 0.955, 11.239], [9.144, 6.161, 11.806], [8.381, 2.167, 10.896], [7.528, 9.996, 11.427], [9.549, 4.676, 11.346], [1.323, 4.971, 5.959], [8.034, 4.657, 5.682], [4.728, 7.453, 6.105], [4.507, 6.543, 8.559], [7.152, 0.854, 8.806], [3.943, 8.838, 6.401], [2.503, 7.928, 10.047], [4.949, 4.838, 6.407], [9.958, 4.714, 9.78], [9.481, 3.463, 7.505], [6.614, 1.457, 5.609], [8.233, 0.871, 7.587], [0.058, 4.29, 5.219], [7.4, 10.099, 9.8], [3.634, 1.867, 12.752], [3.896, 7.903, 9.226], [1.112, 4.947, 7.587], [1.286, 8.006, 5.94], [9.781, 1.815, 10.198], [3.744, 1.686, 10.079], [4.82, 10.1, 5.974], [6.773, 6.34, 7.372], [5.953, 7.867, 15.502], [10.398, 7.597, 9.705], [9.26, 3.594, 5.888], [5.319, 1.043, 6.464], [2.842, 2.811, 9.311], [4.462, 7.931, 12.938], [3.142, 1.055, 11.478], [9.29, 6.03, 7.57], [9.034, 8.709, 5.861], [0.013, 8.662, 5.211], [8.076, 6.075, 6.488], [2.578, 8.879, 5.551], [1.52, 6.485, 5.462], [8.101, 0.973, 5.964], [6.114, 9.842, 12.15], [1.16, 7.451, 10.754], [9.477, 7.655, 12.376], [0.506, 8.177, 12.064], [3.565, 8.89, 7.98], [4.25, 2.17, 6.068], [3.555, 10.021, 11.634], [8.168, 0.93, 11.972], [6.601, 6.046, 23.113], [2.628, 1.724, 19.859], [3.889, 6.284, 23.213], [3.779, 10.528, 19.226], [1.92, 1.86, 15.052], [0.323, 10.648, 19.878], [9.333, 8.359, 19.127], [4.005, 2.381, 23.252], [7.913, 0.932, 23.255], [2.802, 7.054, 15.185], [7.191, 4.643, 19.926], [7.644, 9.501, 19.359], [7.62, 6.418, 17.429], [6.67, 7.974, 22.427], [1.106, 4.24, 21.644], [4.967, 7.996, 23.646], [-0.314, 4.164, 23.232], [8.095, 10.923, 15.255], [8.389, 0.649, 18.37], [8.109, 6.706, 15.489], [2.159, 9.925, 18.175], [2.166, 10.764, 16.281], [7.915, 2.055, 20.807], [4.948, 3.412, 19.13], [9.263, 9.754, 23.048], [1.144, 7.677, 17.421], [1.394, 6.1, 18.697], [6.371, 2.705, 16.944], [-0.385, 1.671, 18.832], [7.729, 8.732, 23.82], [8.016, 6.857, 21.282], [8.879, 5.783, 22.807], [5.396, 2.63, 21.82], [3.057, 3.12, 18.589], [2.419, 2.79, 22.171], [4.599, 6.071, 21.398], [4.612, 9.031, 18.138], [2.034, 5.696, 22.65], [2.683, 0.673, 23.412], [8.188, 9.687, 21.338], [6.091, 4.552, 21.665], [1.503, 6.007, 11.304], [3.014, 10.065, 21.067], [10.069, 5.53, 18.499], [9.962, 7.443, 23.293], [3.878, 9.61, 22.882], [5.796, 7.58, 17.554], [10.123, 4.056, 16.842], [4.336, 4.331, 23.727], [5.197, 0.691, 23.373], [7.724, 3.971, 22.711], [9.331, 8.376, 16.271], [1.535, 7.682, 19.97], [8.375, 6.341, 19.351], [2.112, 4.575, 19.864], [9.09, 2.476, 22.59], [7.099, 9.303, 17.364], [-0.089, 1.026, 23.2], [6.71, 7.705, 19.398], [6.861, 2.716, 18.966], [6.533, 0.791, 21.747], [0.574, 7.712, 15.525], [0.945, 2.841, 17.866], [2.582, 8.024, 23.108], [1.392, 0.894, 21.679], [4.175, 3.901, 15.289], [0.998, 7.501, 21.901], [5.503, 9.445, 21.479], [0.021, 2.533, 20.967], [-0.235, 5.808, 21.166], [0.54, 9.47, 22.016], [5.978, 0.733, 19.555], [8.8, 3.219, 18.138], [3.396, 5.501, 15.944], [7.126, 5.079, 15.074], [5.89, 4.269, 16.102], [2.182, 4.939, 17.202], [8.868, 10.089, 16.705], [3.855, 9.907, 15.38], [10.039, 1.212, 14.272], [0.031, 0.531, 16.988], [9.983, 5.85, 15.777], [4.933, 5.73, 17.005], [3.7, 1.364, 17.462], [1.063, 9.573, 15.028], [0.665, 9.037, 18.912], [9.336, 7.564, 13.955], [4.238, 8.206, 14.712], [3.066, 2.937, 14.104], [5.858, 10.931, 16.216], [9.739, 3.06, 15.256], [2.566, 4.441, 13.192]]}, "run_times": ["melt and quench of 2 cells with the learned potential PET-MAD, 64 runs (164 atoms): 2,254 to 5,695 s each on 4 vCPUs (AMD EPYC, Intel Xeon).", "r²SCAN relaxation, 128 runs (164 atoms): 129 to 1,368 s each on 16 vCPUs (AMD EPYC, Intel Xeon).", "HSE06 single point, 4 runs (164 atoms): 398 to 776 s each on 16 vCPUs (AMD EPYC)."]}